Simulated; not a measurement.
{"formula": "Hf4VIr3", "space_group": "I4/mmm", "property": "relaxed structure and formation energy", "method": {"name": "r²SCAN", "program": "dft", "known_error": "On magnetic metals in our tests, it missed measured formation enthalpies by 0.08 eV per atom and volumes by 2% on average. Its competing phases and elements may have used any of our builds. Put on one zero, their energies agreed within 0.13 meV per atom in nine of ten, but about one magnetic run in fifty ended in another state."}, "notes": ["A learned potential took the relaxation's first steps, and DFT finished it. No distortion of lower symmetry was looked for, except any that an order of spins or orbitals brings, so the crystal may be unstable against one.", "The values with spin–orbit coupling rest on a further run, with no atom moved and the spins started along c. All the others leave it out.", "The hull is built from a list of measured and predicted phases of these elements, in the same method. Most of those were relaxed by a learned potential and then loosely by DFT, which in a few left the potential's cell as it was.", "In our tests the cohesive energies of 22 transition metals missed by 0.4 eV per atom on average, and a compound carries its elements' errors in proportion.", "The states at the Fermi level are averaged over about 0.1 eV.", "A label such as Ir1 counts that element's sites, in the structure's order.", "The formation energy is relative to hcp Hf, bcc V and fcc Ir.", "Our list of phases has no other structure of this formula, so none was compared.", "r²SCAN can give a metal moments that are too large, or that the real one lacks, and can choose the wrong order."], "caution": "Some of these results are doubtful; see the notes after them.", "structure": {"cell": {"a": 4.649, "c": 12.805}, "sites": [["Hf", "8g", 0, 0.5, 0.1252], ["V", "2a", 0, 0, 0], ["Ir", "2b", 0, 0, 0.5], ["Ir", "4e", 0, 0, 0.248]], "relaxed_in": "r²SCAN", "before_relaxation": {"source": "a calculated one from the Alexandria database", "space_group": "I4/mmm", "cell": {"a": 4.656, "c": 12.872}, "sites": [["Hf", "8g", 0, 0.5, 0.1243], ["V", "2a", 0, 0, 0], ["Ir", "2b", 0, 0, 0.5], ["Ir", "4e", 0, 0, 0.2501]]}}, "values": {"formation_energy_eV_per_atom": -0.797, "energy_above_hull_meV_per_atom": 62, "cohesive_energy_eV_per_atom": 7.23, "band_gap_eV": 0.0, "states_at_fermi_level_per_eV_per_atom": 0.6, "unenhanced_sommerfeld_coefficient_mJ_per_K2_per_mol_of_atoms": 1.41, "density_g_per_cm3": 16.1, "volume_Å3_per_atom": 17.3, "magnetic_order": "ferromagnetic", "kind_of_order_is_decided_in_this_method": false, "net_moment_μB_per_formula_unit": 0.92, "formation_energy_with_spin_orbit_eV_per_atom": -0.806, "band_gap_with_spin_orbit_eV": 0.0, "states_at_fermi_level_with_spin_orbit_per_eV_per_atom": 0.6, "dimensions_of_bonding": 3, "is_polar": false, "nearest_neighbours_Å": {"Hf–Ir": 2.81, "Hf–V": 2.82}, "neighbours": {"Hf": "6 Ir (2 at 2.81, 2 at 2.82 and 2 at 2.84 Å), 2 V at 2.82 Å and 6 Hf (1 at 3.20, 1 at 3.21 and 4 at 3.29 Å)", "V": "8 Hf at 2.82 Å and 6 Ir (2 at 3.18 and 4 at 3.29 Å)", "Ir1": "8 Hf at 2.82 Å, 2 Ir at 3.23 Å and 4 V at 3.29 Å", "Ir2": "8 Hf (4 at 2.81 and 4 at 2.84 Å), 1 V at 3.18 Å and 5 Ir (1 at 3.23 and 4 at 3.29 Å)"}, "lowest_mixture_of_other_formulas": [{"formula": "Hf2Ir", "space_group": "Pnma", "share_of_atoms": 0.375, "formation_energy_eV_per_atom": -0.812, "structure_is_from": "OQMD"}, {"formula": "HfVIr", "space_group": "Imma", "share_of_atoms": 0.375, "formation_energy_eV_per_atom": -0.775, "structure_is_from": "Alexandria"}, {"formula": "HfIr", "space_group": "Cmcm", "share_of_atoms": 0.25, "formation_energy_eV_per_atom": -1.053, "structure_is_by_analogy": true}], "energy_above_that_mixture_meV_per_atom": 62}, "notes_on_the_results": {"notes": ["The magnetic order is undecided, since the lowest states are too close to rank with confidence."]}, "run_times": {"relaxation_and_ground_state": ["The learned potential PET-OMat, first guess at the structure, which DFT may not use (8 atoms): 11 s on 4 vCPUs (AMD EPYC).", "r²SCAN single point, 7 runs (8 atoms): from 8 s (400 k-points, light settings) to 69 s (800 k-points, spin-polarised) on 4 vCPUs, summing to 3.5 min.", "r²SCAN single point, 6 runs (spin-polarised): from 12 s (16 atoms, 196 k-points, light settings) to 1.7 min (32 atoms, 196 k-points) on 16 vCPUs (AMD EPYC), summing to 4.3 min.", "r²SCAN relaxation, 5 runs (spin-polarised): from 15 s (8 atoms, 256 k-points, 5 steps) to 59 s (16 atoms, 144 k-points, 5 steps) on 16 vCPUs (AMD EPYC), summing to 3.1 min.", "r²SCAN relaxation (8 atoms, 256 k-points, 5 steps): 35 s on 4 vCPUs (Intel Xeon).", "r²SCAN single point with band energies (8 atoms, 784 k-points, bands at 153 k-points, spin-polarised): 28 s on 16 vCPUs (AMD EPYC).", "r²SCAN single point with density of states (8 atoms, 147 k-points, 1,176-point k-mesh for the density of states, spin-polarised): 13 s on 16 vCPUs (AMD EPYC).", "r²SCAN+SOC single point with density of states (8 atoms, 147 k-points, 1,176-point k-mesh for the density of states): 32 s on 16 vCPUs (AMD EPYC).", "Together these used 2.6 vCPU-hours."]}}